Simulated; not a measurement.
{"formula": "Li3Pd4Ge", "space_group": "I4/mmm", "property": "plasma frequency and Fermi velocity", "method": {"name": "r²SCAN", "program": "The DFT code and BoltzTraP2 26.3.1", "known_error": "In our tests on 28 metals, its plasma frequencies missed the measured ones by 13% in the median and were mostly too high, most of all in the magnets Fe and FeSn, at 1.7 and 2.6 times the measured."}, "notes": ["BoltzTraP2 interpolated the bands from 180 irreducible k-points. The sums over the Fermi surface are at 300 K, without spin–orbit coupling. The plasma frequency is Drude's, unscreened. All electrons are taken to have one mean free path λ, which isn't calculated. Correlations that make electrons heavier are left out."], "values": {"plasma_frequency_eV": 5.34, "rms_fermi_velocity_1e5_m_per_s": 7.12, "resistivity_times_mean_free_path_1e-16_ohm_m2": 14.3, "lowest_plasma_frequency_eV": 5.26, "highest_plasma_frequency_eV": 5.5, "resistivity_times_mean_free_path_along_best_axis_1e-16_ohm_m2": 13.4, "resistivity_times_mean_free_path_along_worst_axis_1e-16_ohm_m2": 16.5}, "structure": {"cell": {"a": 4.231, "c": 11.767}, "sites": [["Li", "2a", 0, 0, 0], ["Li", "4e", 0, 0, 0.2475], ["Pd", "8g", 0, 0.5, 0.1246], ["Ge", "2b", 0, 0, 0.5]], "relaxed_in": "r²SCAN", "starting_structure": "a calculated one from the Alexandria database"}, "ground_state": {"method": "r²SCAN", "program": "dft", "energy_above_hull_meV_per_atom": 0, "magnetic_order": "none"}, "notes_on_the_results": {"notes": ["The plasma frequency is 5.26 eV in the ab plane and 5.50 along c, with a root mean square of 5.34. On their own k-mesh, these sums have 0.28 states per eV and atom at the Fermi level.", "The resistivity times λ is 13.4 × 10⁻¹⁶ Ω m² in the ab plane and 16.5 along c, with a harmonic mean of 14.3."]}, "run_times": {"this_property": ["r²SCAN single point with band energies, 2 runs (8 atoms, 400 k-points): 14 s (bands at 87 k-points) and 20 s (bands at 180 k-points) on 4 vCPUs (Intel Xeon).", "r²SCAN single point with band energies (8 atoms, 400 k-points, bands at 320 k-points): 8 s on 16 vCPUs (Intel Xeon).", "BoltzTraP2, band interpolation and Boltzmann transport, 2 runs (8 atoms, 4 bands): 8 s (87 irreducible k-points) and 8 s (180 irreducible k-points) on 4 vCPUs (AMD EPYC).", "Together these used 5.5 vCPU-minutes."]}}